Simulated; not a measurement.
{"formula": "BaRu2As2", "space_group": "I4/mmm", "property": "plasma frequency and Fermi velocity", "method": {"name": "r²SCAN", "program": "The DFT code and BoltzTraP2 26.3.1", "known_error": "In our tests on 28 metals, its plasma frequencies missed the measured ones by 13% in the median and were mostly too high, most of all in the magnets Fe and FeSn, at 1.7 and 2.6 times the measured."}, "notes": ["BoltzTraP2 interpolated the bands from 180 irreducible k-points. The sums over the Fermi surface are at 300 K, without spin–orbit coupling. The plasma frequency is Drude's, unscreened. All electrons are taken to have one mean free path λ, which isn't calculated. Correlations that make electrons heavier are left out."], "values": {"plasma_frequency_eV": 2.97, "rms_fermi_velocity_1e5_m_per_s": 4.62, "resistivity_times_mean_free_path_1e-16_ohm_m2": 27.0, "lowest_plasma_frequency_eV": 2.3, "highest_plasma_frequency_eV": 3.25, "resistivity_times_mean_free_path_along_best_axis_1e-16_ohm_m2": 23.5, "resistivity_times_mean_free_path_along_worst_axis_1e-16_ohm_m2": 38.5}, "structure": {"cell": {"a": 4.163, "c": 12.394}, "sites": [["Ba", "2a", 0, 0, 0], ["Ru", "4d", 0, 0.5, 0.25], ["As", "4e", 0, 0, 0.349]], "relaxed_in": "r²SCAN", "starting_structure": "a calculated one from the Materials Project"}, "ground_state": {"method": "r²SCAN", "program": "dft", "energy_above_hull_meV_per_atom": 0, "magnetic_order": "none"}, "notes_on_the_results": {"notes": ["The plasma frequency is 3.25 eV in the ab plane and 2.30 along c, with a root mean square of 2.97.", "The resistivity times λ is 23.5 × 10⁻¹⁶ Ω m² in the ab plane and 38.5 along c, with a harmonic mean of 27.0."]}, "run_times": {"this_property": ["r²SCAN single point with band energies, 3 runs (5 atoms, 400 k-points): from 7 s (bands at 87 k-points) to 17 s (bands at 320 k-points) on 4 vCPUs, summing to 34 s.", "BoltzTraP2, band interpolation and Boltzmann transport, 2 runs (5 atoms, 6 bands): 4 s (87 irreducible k-points) and 4 s (180 irreducible k-points) on 4 vCPUs (AMD EPYC).", "Together these used 2.8 vCPU-minutes."]}}